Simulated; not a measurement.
{"formula": "LaZnPO", "space_group": "P4/nmm", "property": "point defect", "of": {"defect": "Zn vacancy"}, "method": {"name": "r²SCAN supercell at one k-point, searched from several starting structures in PBEsol, corrected for its size, and set against HSE06's band edges", "program": "VASP 6.6.1, with our DFT code for the band edges and the permittivity, and pydefect 0.10.1 for the correction"}, "notes": ["Charges from +2 to −2 were calculated, in a supercell of 64 atoms whose images lie 11.4 Å apart. There, at one mean-value k-point, away from Γ, VASP relaxed 19 defect structures with PBEsol, and then, with r²SCAN, the best at each charge that the defect held. A relaxation stops, often at its first step in the second functional, once it is predicted to gain under 4 meV more in the first or 8 meV in the second, and that gain is counted. One that runs out of steps may have up to 50 meV left. The size correction (after Kumagai and Oba) uses a static permittivity of 19 to 26 by axis."], "caution": "Some of these results are doubtful; see the notes after them.", "values": {"host_band_gap_eV": 1.43, "stable_charges": [2, 0, -2], "further_charges_may_be_stable": true, "transition_levels": [{"charges": "+2/0", "above_valence_band_eV": 0.07, "below_conduction_band_eV": 1.36}, {"charges": "0/-2", "above_valence_band_eV": 0.25, "below_conduction_band_eV": 1.18}], "formation_energy_with_fermi_level_at_valence_band_top_eV": {"+2": 1.5, "0": 1.63, "-2": 2.13}, "formation_energy_with_fermi_level_in_mid_gap_eV": 0.7, "growth_for_these_energies": {"favours_the_defect": "most", "chemical_potentials_from_elements_at_0_K_eV": {"Zn": -0.67}, "in_equilibrium_with": ["solid LaP from the Materials Project", "solid LaPO₄ from the Materials Project"]}, "opposite_growth": {"chemical_potentials_from_elements_at_0_K_eV": {"Zn": 0.0}, "in_equilibrium_with": ["elemental Zn"], "adds_to_formation_energy_eV": 0.67}}, "structure": {"origin_choice": 2, "cell": {"a": 4.028, "c": 8.94}, "sites": [["La", "2c", 0.25, 0.25, 0.3608], ["Zn", "2a", 0.75, 0.25, 0], ["P", "2c", 0.25, 0.25, 0.8388], ["O", "2b", 0.75, 0.25, 0.5]], "relaxed_in": "r²SCAN", "starting_structure": "a calculated one from the Materials Project"}, "ground_state": {"method": "r²SCAN", "program": "our DFT code", "energy_above_hull_meV_per_atom": 0, "magnetic_order": "none"}, "notes_on_the_results": {"notes": ["Aligned by the mean electrostatic potential, HSE06's valence-band top lies 0.29 eV below r²SCAN's, and its conduction-band bottom 0.22 eV above r²SCAN's, whose gap is 0.93 eV with the supercell's settings. Unless it is said below, a deep level stays put while those edges move, so its depth changes by that edge's shift.", "The level (+2/0) takes more than one electron at once, and there the charge +1 lies at most 0.07 eV higher (which is what a free hole adds to the charge of 0), so the size of any negative U isn't known. The level (0/−2) takes more than one electron at once (negative U), and there the charge −1 lies 0.18 eV higher by a hydrogen-like estimate.", "At a charge of −2, its 4 nearest P (at first 2.48 Å away) move about 0.1 Å outwards, and its 4 nearest Zn (at first 2.85 Å away) move about 0.2 Å inwards. At a charge of 0, its 4 nearest P (at first 2.48 Å away) move by up to 0.2 Å outwards and 0.8 Å inwards, and its 4 nearest Zn (at first 2.85 Å away) move by up to 0.5 Å outwards and 0.3 Å inwards, and two P have formed a bond of 2.32 Å. At a charge of +2, one P atom nearby moves 1.7 Å towards the site, and then has 2 P at 2.24 to 2.28 Å and 2 Zn at 2.40 to 2.57 Å.", "At a charge of 0 or above, the vacancy's holes can bond the anions around it in many ways. So further starting structures brought those anions together, or moved one towards the empty site. The most promising new structures, if any, were also relaxed in r²SCAN, and count where it finds them clearly lower. A still lower one isn't ruled out. Much of the conduction-band bottom lies on La, whose 4f levels r²SCAN misplaces, so the defect's levels are less sure than usual. That near the valence-band top, and at so high a charge, (+2/0) may not lie in the gap at all, given the error of the correction for the cell's size.", "O₂ is taken as no richer than at 1000 K and 1 bar, and all else is at 0 K. With the Fermi level less than 0.36 eV below the conduction-band bottom its energy is below zero, so it would form until it had pushed the Fermi level back.", "The level (+2/0) lies inside r²SCAN's own valence band, and would leave the gap if it moved with that edge to HSE06's. Only the nearest neighbours are listed, so longer bonds may be left out.", "The remaining notes are on the crystal's structure and ground state.", "At its size, the gap in r²SCAN is typically 20 to 40% too narrow, by our tests, and can be under half the real one."], "on_the_method": {"known_error": "This sort of defect wasn't checked systematically, but donors' levels deeper than 0.1 eV were 0.4 eV from measured ones on average, and anion vacancies' 0.6 eV; formation energies were 0.5 eV off for Schottky and Frenkel pairs, nearly all in halides, and a like calculation of neutral oxygen vacancies was 0.8 eV off."}}, "run_times": {"this_property": ["Our DFT code, r²SCAN single point (8 atoms, 64 k-points): 7 s on 4 vCPUs (AMD EPYC).", "Our DFT code, HSE06 single point with band energies (8 atoms, 147 k-points, bands at 2 k-points): 52 s on 16 vCPUs (AMD EPYC).", "Our DFT code, r²SCAN single point with band energies (8 atoms, 128 k-points, bands at 4 k-points): 7 s on 4 vCPUs (AMD EPYC).", "Our DFT code, r²SCAN DFPT Γ-point phonons, permittivity and Born charges with their ground state (8 atoms, 144 k-points, 486-point k-mesh for the density and further k-points of its own for the field's response): 33 s on 16 vCPUs (AMD EPYC).", "pydefect, finite-size charge corrections, 16 runs: 2 to 3 s each on 4 vCPUs, summing to 35 s.", "Its runs, timed or not, include those on the perfect crystal, and any on an element, but not those behind its hull of competing phases."]}}